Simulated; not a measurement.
{"material": "ZnO with Zr on 2.08% of the cation sites and compensating vacancies on 2.08% of the cation sites, stress-free", "series": ["ZnO with 1 X on cation sites and 1 cation vacancy, in a cell of 48 formula units, stress-free: the element X changes", "ZnO with n Zr on cation sites and n cation vacancies, in a cell of 48 formula units, stress-free: the number n changes"], "method": "Plane-wave PAW DFT in our DFT code, with static nuclei, in a neutral periodic cell of 48 formula units, Zn46ZrO48. Structures were searched with the learned potential PET-MAD, which also proposed the steps, and relaxed on r²SCAN+rVV10's forces at the k-point (¼, ¼, ¼). Values in r²SCAN, PBEsol and LDA are each relaxed again in that functional, on its own lattice, and HSE06's are single points on the r²SCAN+rVV10 structures. Energies, gaps and charges are taken on four k-points that include Γ, after a search for lower electronic states, which also tries spin in the main method, and in the others if the gap is narrow. A gap is between the last filled and the first empty level there, a defect's included. The smooth cutoff is centred at 570 eV, or 510 eV in HSE06. The cell's size and c/a are free, and it keeps its hexagonal shape. The cations are in one fixed quasi-random arrangement. Coordinations are Hoppe's effective ones, with their weighted bond lengths. The dopants' and vacancies' sites aren't searched again in the reversed state, so it can differ in energy. Uniform reversal is a climbing elastic band on which the columns of atoms along c are held in step. The atoms are otherwise free. A barrier is its top over the starting state. That top wasn't tested for a second unstable direction, so a lower way may lie beside it. The polarisation is half the charge that a reversal moves along c, by Berry phases. Those phases, and the images' and the reversed state's energies, are at (¼, ¼, ¼). The steepest slope is the field along c at which the band's own path would run downhill throughout. Nothing is relaxed in a field, so it only estimates the intrinsic coercive field. Real films switch by nuclei and moving walls, at lower fields. The free path holds no atoms, and its barrier depends on the cell's size. It was searched with PET-MAD, on which its way between the saddles rests. The other methods have only the saddle that is highest in the main one.", "known_errors": ["The checks against measurements give mean differences, for r²SCAN+rVV10 unless another method is named. Our marks were set beforehand. A value's is in brackets, and changes between compositions or stresses have to be within 50% of their size, with 80% going the right way.", "The polarisation, against the remanent one of AlScN, AlBN, AlYN, AlGdN, GaScN and ZnMgO films: 7% off on 15 values (mark 10%); the changes are 37% off; 6 of 6 go the right way. This met our marks.", "The steepest slope of a uniform reversal's energy against its polarisation, in stress-free cells, against alloy films' coercive fields: 4.0 times as large on 9 values (mark 50%). This missed our marks. In clamped AlScN it's 6 times. Films switch by nuclei and moving walls.", "That slope's relative changes, against those of coercive fields: the changes are 39% off; 12 of 14 go the right way. This met our marks.", "Barriers have no measured values. Other dopants weren't checked, nor the effects of vacancies.", "VASP's r²SCAN+rVV10 differs by 1% on 6 barriers (of 228 meV per formula unit on average).", "In undoped crystals, on 24 barriers (of 409 meV per formula unit on average), the differences from the RPA are 3% for r²SCAN+rVV10, 4% for r²SCAN, 8% for PBEsol, 4% for LDA and 2% for HSE06.", "The free path is searched twice, the second time harder, and the lower sound one is kept. ", "Our DFT code warns that the Berry phases' mesh is coarse, but 2×2×4 k-points changed 7 polarisations by 0.2% at most.", "Another quasi-random arrangement of the dopants changed 12 uniform barriers by 4% on average, and 19 meV per formula unit at most."], "starting_state": {"r²SCAN+rVV10": {"a_A": 3.245, "c_A": 5.134, "c_over_a": 1.582, "mean_u": 0.3865, "least_and_most_buckling_of_a_column_A": [0.44, 0.63], "volume_per_cation_site_A3": 23.41, "by_element": {"Zn": {"coordination": 4.0, "bond_A": 1.966, "bader_charge_e": 1.29}, "Zr": {"coordination": 4.4, "bond_A": 2.032, "bader_charge_e": 2.58}, "O": {"coordination": 3.9, "bond_A": 1.968, "bader_charge_e": -1.29}}}, "gap_eV": {"r²SCAN+rVV10": 1.09, "HSE06": 2.37}}, "uniform_reversal": {"by the layered hexagonal structure": {"motion": "Each buckled layer flattens, and buckles the other way.", "barrier_meV_per_formula_unit": {"r²SCAN+rVV10": 83.3, "r²SCAN": 92.8, "PBEsol": 95.7, "LDA": 97.7, "HSE06": 101.8}, "polarisation_uC_per_cm2": {"r²SCAN+rVV10": 79.5, "r²SCAN": 79.1, "PBEsol": 79.9, "LDA": 82.3}, "steepest_slope_as_a_field_there_and_back_MV_per_cm": {"r²SCAN+rVV10": [13.8, 14.3], "r²SCAN": [15.1, 16.2], "PBEsol": [15.4, 16.3], "LDA": [15.9, 16.7]}, "reversed_state's_energy_meV_per_formula_unit": {"r²SCAN+rVV10": 3.2, "r²SCAN": 1.5, "PBEsol": 1.1, "LDA": 2.6}, "r²SCAN+rVV10": {"anions'_mean_travel_against_the_cations_A": 1.168, "effective_charge_of_an_anion_over_that_travel_e": -1.99, "images": {"charge_switched_uC_per_cm2": [0.0, 5.6, 13.0, 22.4, 36.3, 55.6, 86.3, 106.9, 124.3, 137.1, 146.3, 153.6, 159.1], "energy_meV_per_formula_unit": [0.0, 5.1, 18.6, 37.2, 59.0, 76.5, 83.7, 78.8, 62.2, 40.9, 21.8, 8.3, 3.2], "largest_force_left_eV_per_A": 0.04}}, "top": {"r²SCAN+rVV10": {"a_A": 3.414, "c_A": 4.471, "c_over_a": 1.309, "mean_u": 0.5073, "least_and_most_buckling_of_a_column_A": [-0.05, 0.2], "volume_per_cation_site_A3": 22.57, "by_element": {"Zn": {"coordination": 4.3, "bond_A": 2.016, "bader_charge_e": 1.31}, "Zr": {"coordination": 4.6, "bond_A": 2.025, "bader_charge_e": 2.57}, "O": {"coordination": 4.2, "bond_A": 2.017, "bader_charge_e": -1.31}}}, "gap_eV": {"r²SCAN+rVV10": 1.46, "HSE06": 2.74}}}}, "lowest_free_path_found": {"search": "PET-MAD relaxed 10 paths, towards 1 reversed state. The one that was kept, by its r²SCAN+rVV10 top, began as the route by the layered hexagonal structure, taken by single columns. It has 20 high summits in PET-MAD, of which r²SCAN+rVV10 refined 1.", "barrier_meV_per_formula_unit": {"r²SCAN+rVV10": 56.1, "r²SCAN": 50.1, "PBEsol": 48.0, "LDA": 56.2, "HSE06": 42.7}, "r²SCAN+rVV10": {"barrier_eV_per_cell": 2.69, "barrier_over_the_lowest_uniform_one": 0.67, "columns_at_the_top": {"under a fifth of the way": 6, "on their way": 2, "over four fifths of the way": 16}}, "top": {"r²SCAN+rVV10": {"a_A": 3.268, "c_A": 5.184, "c_over_a": 1.586, "mean_u": 0.5492, "least_and_most_buckling_of_a_column_A": [-0.63, 0.66], "volume_per_cation_site_A3": 23.97, "by_element": {"Zn": {"coordination": 3.9, "bond_A": 1.963, "bader_charge_e": 1.29}, "Zr": {"coordination": 4.0, "bond_A": 1.982, "bader_charge_e": 2.54}, "O": {"coordination": 3.8, "bond_A": 1.964, "bader_charge_e": -1.29}}}, "gap_eV": {"r²SCAN+rVV10": 1.13, "HSE06": 2.43}}}, "changes": {"from": "ZnO, stress-free", "the barrier to uniform reversal by the layered hexagonal structure, in meV per formula unit": {"r²SCAN+rVV10": -24.3, "r²SCAN": -26.0, "PBEsol": -26.0, "LDA": -26.7, "HSE06": -29.4, "methods_agree_on_the_sign": "yes"}, "the barrier on the lowest free path found, in meV per formula unit": {"r²SCAN+rVV10": -10.8, "r²SCAN": -11.8, "PBEsol": -11.8, "LDA": -11.0, "HSE06": -13.0, "methods_agree_on_the_sign": "yes"}, "the polarisation that reverses by the layered hexagonal structure, in μC/cm²": {"r²SCAN+rVV10": -5.9, "r²SCAN": -5.8, "PBEsol": -5.7, "LDA": -6.0, "methods_agree_on_the_sign": "yes"}}, "r²SCAN+rVV10_structure_at_the_top_by_the_layered_hexagonal_structure": {"cell_A": [[10.242, 0.0, 0.0], [0.0, 11.827, 0.0], [0.0, 0.0, 8.941]], "fractional_positions": {"Zn": "0.9952 0.0000 0.9668; 0.1637 0.2513 0.9672; 0.0002 0.1647 0.2196; 0.1657 0.4177 0.2184; 0.9954 0.9982 0.4700; 0.1651 0.2530 0.4697; 0.0001 0.1657 0.7180; 0.1674 0.4181 0.7192; 0.9995 0.4996 0.9679; 0.1674 0.7465 0.9661; 0.9994 0.6657 0.2185; 0.1591 0.9121 0.2057; 0.9991 0.4989 0.4699; 0.1657 0.7440 0.4715; 0.9988 0.6660 0.7195; 0.1643 0.9149 0.7300; 0.3359 0.9990 0.9764; 0.5042 0.2524 0.9668; 0.3334 0.1765 0.2063; 0.5008 0.4197 0.2188; 0.5059 0.2548 0.4709; 0.3347 0.1696 0.7298; 0.5008 0.4188 0.7193; 0.3338 0.5012 0.9681; 0.5005 0.7556 0.9923; 0.3324 0.6645 0.2180; 0.3339 0.5021 0.4697; 0.5037 0.7498 0.4479; 0.3385 0.6687 0.7201; 0.5057 0.9136 0.7386; 0.6599 0.9977 0.9921; 0.8330 0.2491 0.9680; 0.6686 0.1696 0.2182; 0.8349 0.4157 0.2185; 0.6672 0.9979 0.4479; 0.8335 0.2483 0.4697; 0.6675 0.1626 0.7199; 0.8331 0.4156 0.7194; 0.6677 0.5012 0.9682; 0.8328 0.7496 0.9669; 0.6698 0.6644 0.2174; 0.8330 0.9141 0.2174; 0.6689 0.5008 0.4698; 0.8329 0.7490 0.4711; 0.6637 0.6682 0.7208; 0.8281 0.9170 0.7206", "Zr": "0.3374 0.9983 0.4569", "O": "0.9998 0.9986 0.2253; 0.1652 0.2516 0.2252; 0.0024 0.1648 0.4731; 0.1673 0.4179 0.4749; 0.9997 0.9990 0.7215; 0.1670 0.2501 0.7215; 0.0005 0.1657 0.9736; 0.1670 0.4165 0.9721; 0.0002 0.4999 0.2233; 0.1661 0.7491 0.2248; 0.9992 0.6649 0.4739; 0.1665 0.9134 0.4762; 0.0000 0.4995 0.7240; 0.1667 0.7493 0.7224; 0.0003 0.6662 0.9735; 0.1671 0.9171 0.9701; 0.3125 0.0115 0.2345; 0.5004 0.2521 0.2249; 0.3365 0.1694 0.4761; 0.5007 0.4193 0.4735; 0.3310 0.0017 0.7107; 0.5009 0.2512 0.7225; 0.3335 0.1667 0.9706; 0.5001 0.4177 0.9739; 0.3317 0.4978 0.2239; 0.5007 0.7357 0.2229; 0.3343 0.6682 0.4752; 0.5019 0.9154 0.4742; 0.3338 0.5006 0.7235; 0.5007 0.7502 0.7245; 0.3333 0.6671 0.9724; 0.4954 0.9187 0.9595; 0.6794 0.0073 0.2228; 0.8366 0.2508 0.2246; 0.6663 0.1659 0.4751; 0.8340 0.4150 0.4751; 0.6662 0.0002 0.7246; 0.8343 0.2486 0.7228; 0.6665 0.1671 0.9724; 0.8338 0.4156 0.9721; 0.6696 0.4974 0.2234; 0.8350 0.7487 0.2237; 0.6683 0.6659 0.4756; 0.8327 0.9146 0.4759; 0.6677 0.4999 0.7241; 0.8337 0.7495 0.7239; 0.6669 0.6671 0.9720; 0.8318 0.9160 0.9715"}}, "run_times": ["one route's r²SCAN+rVV10 relaxations and elastic bands in our DFT code, with starts and steps from PET-MAD (95 atoms): 932 s on 8 vCPUs (AMD EPYC 9755).", "a search for paths with PET-MAD, and its r²SCAN+rVV10 saddles in our DFT code, 2 runs (95 atoms): 2,418 to 6,134 s each on 16 vCPUs (AMD EPYC 9755).", "r²SCAN+rVV10 single points in our DFT code, with a search for lower electronic states and Bader charges (95 atoms): 1,037 s on 8 vCPUs (AMD EPYC 9755).", "the phases, bands and saddle relaxed again in r²SCAN, in our DFT code, with steps from PET-MAD (95 atoms): 581 s on 8 vCPUs (AMD EPYC 9755).", "r²SCAN single points in our DFT code, with a search for lower electronic states (95 atoms): 364 s on 8 vCPUs (AMD EPYC 9755).", "the phases, bands and saddle relaxed again in PBEsol, in our DFT code, with steps from PET-MAD (95 atoms): 470 s on 8 vCPUs (AMD EPYC 9755).", "PBEsol single points in our DFT code, with a search for lower electronic states (95 atoms): 395 s on 8 vCPUs (AMD EPYC 9755).", "the phases, bands and saddle relaxed again in LDA, in our DFT code, with steps from PET-MAD (95 atoms): 328 s on 8 vCPUs (AMD EPYC 9755).", "LDA single points in our DFT code, with a search for lower electronic states (95 atoms): 372 s on 8 vCPUs (AMD EPYC 9755).", "HSE06 single points in our DFT code, with a search for lower electronic states (95 atoms): 43 s on one H100.", "r²SCAN+rVV10 single points in our DFT code, with a search for lower electronic states and Berry phases (95 atoms): 598 s on 8 vCPUs (AMD EPYC 9755).", "r²SCAN single points in our DFT code, with a search for lower electronic states and Berry phases (95 atoms): 568 s on 8 vCPUs (AMD EPYC 9755).", "PBEsol single points in our DFT code, with a search for lower electronic states and Berry phases (95 atoms): 146 s on 8 vCPUs (AMD EPYC 9755).", "LDA single points in our DFT code, with a search for lower electronic states and Berry phases (95 atoms): 127 s on 8 vCPUs (AMD EPYC 9755)."]}